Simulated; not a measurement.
{"formula": "CeWO4Cl", "space_group": "P2_1/c", "property": "the band gap in LAK, TASK, mTASK or HLE17, semilocal stand-ins for a hybrid", "method": {"name": "a meta-GGA made for gaps, starting from the crystal as relaxed in r²SCAN+U (U = 1 eV on Ce and 3 eV on W)", "program": "VASP 6.6.1", "settings": {"functional": "TASK"}, "run_in": "TASK", "in_general": "Each meta-GGA is self-consistent on the ground state's structure and magnetic order, without spin–orbit coupling. Against measured gaps, our mean signed errors for s–p semiconductors and for insulators over 4.5 eV were: TASK +0.1 and −0.5 eV, mTASK +0.4 and +0.5, LAK −0.2 and −2.4, HLE17 −0.3 and −1.7, and r²SCAN −0.6 and −2.5. All were low for oxides with empty d shells, and TASK averaged −0.7 in oxides and fluorides. VASP gives the levels, and our own scripts find the band edges. Any check in GPAW calls Libxc through a wrapper of our own for LAK and HLE17, and makes some of its PAW files afresh.", "caveats": ["In an insulator, potentials of this kind put the f levels of Ce too near the Fermi level. So a real gap that involves them usually comes out too small, and is often missing where the shell holds electrons."]}, "notes": ["In an insulator, potentials of this kind put the f levels of Ce too near the Fermi level. So a real gap that involves them usually comes out too small, and is often missing where the shell holds electrons."], "values": {"band_gap_in_TASK_in_eV": 0.28, "excess_of_the_least_direct_gap_over_the_band_gap_in_TASK_in_eV": 0}, "structure": {"cell": {"a": 19.69, "b": 5.961, "c": 7.734, "beta": 101.31}, "sites": [["Ce", "4e", 0.1049, 0.193, 0.1787], ["Ce", "4e", 0.3951, 0.6947, 0.574], ["W", "4e", 0.1776, 0.7486, 0.4875], ["W", "4e", 0.3225, 0.248, 0.8104], ["O", "4e", 0.1333, 0.0188, 0.4734], ["O", "4e", 0.1353, 0.0138, 0.91], ["O", "4e", 0.1701, 0.6854, 0.7148], ["O", "4e", 0.2321, 0.2482, 0.241], ["O", "4e", 0.2679, 0.7419, 0.0091], ["O", "4e", 0.3295, 0.1851, 0.0449], ["O", "4e", 0.3652, 0.5136, 0.2759], ["O", "4e", 0.3667, 0.5186, 0.8398], ["Cl", "4e", 0.0103, 0.734, 0.6311], ["Cl", "4e", 0.4896, 0.234, 0.1206]], "relaxed_in": "r²SCAN+U (U = 1 eV on Ce and 3 eV on W)", "starting_structure": "a measured one from the Crystallography Open Database"}, "notes_on_the_results": {"notes": ["Band gap in TASK, by VASP, on the structure and in the magnetic order that r²SCAN+U gave: 0.28 eV, direct, at Γ. Both edges belong to the majority spin. It has no U, but was started by a run in r²SCAN with one, in the ground state's filling of the d and f orbitals, and kept that filling.", "Band gap in r²SCAN+U itself, by our DFT code in the ground state: 1.39 eV, direct, at the zone-boundary point k = (0.5, 0, 0). Here k is in the reciprocal axes of the conventional cell.", "Moments within atomic spheres in TASK: Ce 0.95 μB (r²SCAN+U has 0.95)."]}, "run_times": {"this_calculation": ["VASP, TASK ground state and band-edge search, including its r²SCAN+U start (56 atoms, 12 k-points, spin-polarised): 4.2 h on 60 vCPUs (AMD EPYC)."]}}